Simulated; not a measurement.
{"formula": "SrCuSn3", "space_group": "I4mm", "property": "electric field gradients and quadrupole couplings", "method": {"name": "r²SCAN", "program": "dft", "known_error": "In our tests on 74 crystals, 83 quadrupole couplings of various elements lay typically 10% from the measured ones, and within 25% four times in five, though small ones can be far off."}, "notes": ["The gradients are for atoms at rest. Vzz is the tensor's principal value of largest size. A coupling is the size of eQVzz/h, for the isotope's tabulated quadrupole moment Q (Stone, IAEA, INDC(NDS)-0833, 2021). A site's number counts its element's sites in the structure's order.", "Spin–orbit coupling is left out, which can move the gradients at and beside Sn. In our tests it moved some heavy elements' by next to nothing, and Bi's in Bi₂Se₃ by over half.", "The remaining notes are on the crystal's structure and ground state.", "r²SCAN puts grey tin, the reference for Sn, about 0.1 eV per atom too far below white tin, the metal (against the real difference in Mehl et al., arXiv:2010.07168). So a metal's formation energy can be about 0.1 eV too high for each Sn atom, as our fit to measured intermetallics also finds, with a wide scatter. That changes its energy above the hull only where elemental Sn is a competing phase."], "caution": "Some of these results are doubtful; see the notes after them.", "structure": {"cell": {"a": 4.873, "c": 10.909}, "sites": [["Sr", "2a", 0, 0, 0], ["Cu", "2a", 0, 0, 0.3496], ["Sn", "2a", 0, 0, 0.5852], ["Sn", "4b", 0, 0.5, 0.25]], "relaxed_in": "r²SCAN", "starting_structure": "a calculated one from the Open Quantum Materials Database"}, "values": {"sites": {"Sr": {"Vzz_1e21_V_per_m2": 0.52, "asymmetry": 0.0, "isotope": "87Sr", "quadrupole_coupling_size_MHz": 3.87, "highest_NQR_line_MHz": 0.644}, "Cu": {"Vzz_1e21_V_per_m2": -1.14, "asymmetry": 0.0, "Vzz_axis": "along c (towards a neighbouring Sn)", "isotope": "63Cu", "quadrupole_coupling_size_MHz": 6.04, "highest_NQR_line_MHz": 3.02}, "Sn1": {"Vzz_1e21_V_per_m2": -7.95, "asymmetry": 0.0}, "Sn2": {"Vzz_1e21_V_per_m2": 14.2, "asymmetry": 0.42}}}, "ground_state": {"method": "r²SCAN", "program": "dft", "energy_above_hull_meV_per_atom": 36, "magnetic_order": "none"}, "notes_on_the_results": {"notes": ["At Cu, a coarser mesh of k-points changes the gradient by 5%.", "By Löwdin's projections, Cu's d orbitals hold 9.74 electrons, and dxy + dx²−y² − (dxz + dyz)/2 − dz² is −0.02, with z along the axis of Vzz. These counts move charge from anions to cations, so they compare only between sites with like neighbours, and to about 0.03 electron. A positive imbalance makes Vzz more positive, but uneven p orbitals, which aren't counted, often outweigh it.", "At Sr, Sn1 and Sn2, a coarser mesh of k-points may change the gradient by up to a quarter, or by 0.04 × 10²¹ V/m² where it is small.", "The remaining notes are on the crystal's structure and ground state.", "Another structure of this formula, one from Alexandria in space group Cmcm, lies 27 meV per atom below the crystal."]}, "run_times": {"this_property": ["r²SCAN single point with electric field gradients, 2 runs (5 atoms): 30 s (1,600 k-points) and 51 s (3,200 k-points) on 4 vCPUs (AMD EPYC).", "r²SCAN single point (5 atoms, 800 k-points): 25 s on 4 vCPUs (AMD EPYC).", "Together these used 7.1 vCPU-minutes."]}}